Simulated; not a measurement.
{"formula": "C5H3NOS", "space_group": "P2_1/c", "property": "effective masses", "method": {"name": "r²SCAN+rVV10 without spin–orbit coupling or phonons, as the bare bands' conductivity masses, averaged over each edge's carriers at 300 K", "program": "The DFT code and BoltzTraP2 26.3.1"}, "notes": ["A carrier's mass is the harmonic mean over directions.", "The distance to the next band is the least at one k-point, among the states within 0.1 eV of the edge.", "Coordinates of k are in the reciprocal axes of the conventional cell.", "The remaining notes are on the crystal's structure and ground state.", "In a crystal of molecules, the gap in r²SCAN+rVV10 was typically 35 to 45% narrower than by G₀W₀ in our tests."], "values": {"electron_mass_mₑ": 5.5, "electron_masses_by_direction_mₑ": {"along b": 2.4, "at 13° from a": 11, "at 13° from the normal to the ab plane": 27}, "electron_density_of_states_mass_mₑ": 12, "effective_density_of_conduction_states_at_300_K_per_cm3": 9.9e+20, "conduction_bottom_at": "zone-boundary point k = (0.5, 0.5, −0.5)", "distance_to_the_next_conduction_band_eV": 0.0, "hole_mass_mₑ": 9.9, "hole_masses_by_direction_mₑ": {"at 3° from a": 4.3, "along b": 21, "at 3° from the normal to the ab plane": 48}, "hole_density_of_states_mass_mₑ": 10, "effective_density_of_valence_states_at_300_K_per_cm3": 8.4e+20, "valence_top_at": "Γ", "distance_to_the_next_valence_band_eV": 0.0}, "structure": {"cell": {"a": 7.378, "b": 8.233, "c": 10.589, "beta": 124.04}, "sites": [["C", "4e", 0.2188, 0.1655, 0.4302], ["C", "4e", 0.2489, 0.6163, 0.0153], ["C", "4e", 0.2574, 0.1546, 0.5735], ["C", "4e", 0.2581, 0.7144, 0.5263], ["C", "4e", 0.2757, 0.5071, 0.1233], ["H", "4e", 0.2025, 0.2266, 0.8669], ["H", "4e", 0.2671, 0.1169, 0.1109], ["H", "4e", 0.3078, 0.5413, 0.2326], ["O", "4e", 0.2772, 0.2201, 0.1617], ["N", "4e", 0.2648, 0.5739, 0.534], ["S", "4e", 0.2032, 0.5207, 0.855]], "relaxed_in": "r²SCAN+rVV10", "starting_structure": "a measured one from the Crystallography Open Database"}, "ground_state": {"method": "r²SCAN+rVV10", "program": "dft", "energy_above_hull_meV_per_atom": 338, "magnetic_order": "none"}, "notes_on_the_results": {"notes": ["Two bands meet at the conduction bottom, to within 5 meV."], "on_the_method": {"known_error": "We have no test on crystals of molecules or on bands as narrow as its electrons' and holes', whose masses depend strongly on the functional, and whose real carriers often hop as small polarons."}}, "run_times": {"this_property": ["r²SCAN+rVV10 single point with band energies, 5 runs (44 atoms, 3×3×3 k-mesh): from 13 s (bands at 40 k-points) to 42 s (bands at 320 k-points) on 16 vCPUs (AMD EPYC), summing to 2.4 min.", "BoltzTraP2, band interpolation and Boltzmann transport (44 atoms, 8 bands, 489 irreducible k-points): 5 s on 4 vCPUs (AMD EPYC).", "Together these used 38 vCPU-minutes."]}}